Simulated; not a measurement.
{"formula": "Li2DySbS4", "space_group": "P2/m", "property": "refractive index and optical absorption", "method": {"name": "r²SCAN by independent particles, moved to HSE06's gap, without excitons, local fields, phonons or spin–orbit coupling", "program": "our DFT code", "known_error": "We have no test with 4f electrons held in the core, and in our tests on 54 other crystals with direct gaps over 1.2 eV, it missed the refractive index measured below the gap by 3% on average."}, "notes": ["If p, d or f levels of Sb form a band edge, spin–orbit coupling mixes them, which can shrink the spread between polarisations. The 4f electrons of Dy are held in the core, so every transition from or to them is missing, and the real crystal can absorb light below these onsets.", "The onsets share the error of HSE06's gap. In our tests on six semiconductors with 4f electrons in the core, HSE06's gap was narrower than the measured one, mostly an edge of absorption, by 0.35 eV on average and by up to 0.6.", "Coordinates of k are in the reciprocal axes of the conventional cell.", "The remaining notes are on the crystal's structure and ground state.", "Dy is calculated as trivalent, with its 4f electrons held in the core, so their moment and levels are left out. Its PAW file is pslibrary's, regenerated with an added f projector that was set by agreement with VASP.", "The gap in r²SCAN is typically 20 to 30% too narrow, by our tests.", "The ground state's values with spin–orbit coupling are our DFT code's without it, plus the changes that VASP finds in r²SCAN, since our DFT code can't add it with our PAW files that hold 4f electrons in the core."], "caution": "Some of these results are doubtful; see the notes after them.", "values": {"refractive_index_at_long_wavelengths": 2.79, "electronic_permittivity": 7.79, "refractive_index_at_589_nm": 3.11, "refractive_index_at_589_nm_by_polarisation": {"nearly perpendicular to the bc plane": 2.92, "along b": 3.19, "at 7° from c": 3.21}, "birefringence_at_long_wavelengths": 0.193, "birefringence_at_589_nm": 0.293, "abbe_number": null, "onset_of_direct_absorption_at_1_per_μm_eV": 2.5, "onset_above_band_gap_eV": 0.49, "onset_of_direct_absorption_at_10_per_μm_eV": 3.15, "direct_absorption_at_589_nm_per_μm": 0, "efficiency_of_an_ideal_solar_cell_0.5_μm_thick_by_direct_absorption_percent": 9.5}, "structure": {"cell": {"a": 6.588, "b": 3.891, "c": 6.791, "beta": 110.13}, "sites": [["Li", "1a", 0, 0, 0], ["Li", "1f", 0, 0.5, 0.5], ["Dy", "1e", 0.5, 0.5, 0], ["Sb", "1g", 0.5, 0, 0.5], ["S", "2m", 0.2504, 0, 0.7494], ["S", "2n", 0.2468, 0.5, 0.2462]], "relaxed_in": "r²SCAN", "starting_structure": "a calculated one from the Alexandria database"}, "ground_state": {"method": "r²SCAN", "program": "our DFT code", "energy_above_hull_meV_per_atom": 30, "magnetic_order_without_4f_moments": "none"}, "notes_on_the_results": {"notes": ["Every transition is moved up by 0.33 eV, which makes the least direct gap 2.43 eV, as in HSE06. The band gap in HSE06 is 2.00 eV, and without phonons nothing is absorbed between the two.", "The transition across r²SCAN's least direct gap, at the zone-boundary point k = (0, 0, 0.5), is allowed: its Kane energy 2|p|²/m is 1.15 eV, as a mean over polarisations.", "Some polarisation reaches 1 per μm at 2.44 eV, and at 3.02 eV all of them do, a spread of 0.58 eV. The first polarisation lies nearly perpendicular to the ab plane and the last along b, 90° apart.", "Up to 9 eV, the mean ε₂, smoothed by 0.1 eV, has peaks of 11 at 3.4 eV, 13 at 4.8 eV and 7.2 at 7.3 eV.", "The mean index rises by 0.3586 from 656 to 486 nm, for an Abbe number of 5.9, which doesn't count, since the crystal absorbs at or near those wavelengths.", "Sunlight (AM1.5G) offers 14.5 mA/cm² above the band gap of 2.00 eV, of which a film 500 nm thick on a mirror, with no reflection at its front, absorbs 6.1 by direct transitions. With only the radiative loss of a perfect absorber with that gap, a film's efficiency would be 9.5%. With so indirect a gap a real film also absorbs with a phonon's help, as silicon does, and could be far more efficient.", "Spin–orbit coupling, which is left out, narrows the least direct gap by an estimated 0.05 eV, and may move the onsets by as much."]}, "run_times": {"this_property": ["Our DFT code, HSE06 single point with band energies (8 atoms, 54 k-points, bands at 7 k-points): 57 s on 16 vCPUs (Intel Xeon).", "Our DFT code, r²SCAN single point with independent-particle optics (8 atoms, 96 k-points, 65 bands, k·p interpolation between the k-points): 36 s on 4 vCPUs (Intel Xeon).", "Our DFT code, r²SCAN single point with independent-particle optics (8 atoms, 96 k-points, 1 k-point for the optics, 19 empty bands): 11 s on 4 vCPUs (Intel Xeon).", "Together these used 18 vCPU-minutes."]}}